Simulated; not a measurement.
{"formula": "Sr3Co2RhO9", "space_group": "C2", "property": "refractive index and optical absorption", "method": {"name": "r²SCAN+U by independent particles, moved to HSE06's gap, without excitons, local fields, phonons or spin–orbit coupling", "program": "dft", "known_error": "We have no test on magnets, and in our tests on 54 other crystals with direct gaps over 1.2 eV, it missed the refractive index measured below the gap by 3% on average."}, "notes": ["The onsets share the error of HSE06's gap. In our tests on 44 magnetic insulators of 3d metals, HSE06 missed the measured gap, mostly an edge of absorption, by 0.7 eV on average, and was usually too wide.", "The remaining notes are on the crystal's structure and ground state.", "r²SCAN+U can choose the wrong magnetic order, or give one to a crystal that really has none.", "With a U, an order of the d orbitals can distort a crystal far more than it really does."], "caution": "Some of these results are doubtful; see the notes after them.", "structure": {"cell": {"a": 9.639, "b": 5.5, "c": 6.763, "beta": 90.83}, "sites": [["Sr", "2a", 0, 0, 0], ["Sr", "4c", 0.1657, 0.5013, 0.3299], ["Co", "4c", 0.1666, 0.5015, 0.8488], ["Rh", "2b", 0, 0.0045, 0.5], ["O", "2a", 0, 0.4865, 0], ["O", "4c", 0.0842, 0.7616, 0.6641], ["O", "4c", 0.088, 0.2583, 0.6585], ["O", "4c", 0.1587, 0.0027, 0.3333], ["O", "4c", 0.247, 0.2317, 0.0016]], "relaxed_in": "r²SCAN+U (U = 2.3 eV on Co)", "starting_structure": "a calculated one from the Alexandria database"}, "values": {"refractive_index_at_long_wavelengths": 3.21, "electronic_permittivity": 10.3, "refractive_index_at_589_nm": 2.97, "refractive_index_at_589_nm_by_polarisation": {"along b": 2.64, "at 41° from a": 2.95, "at 40° from c": 3.29}, "birefringence_at_long_wavelengths": 0.148, "birefringence_at_589_nm": 0.649, "abbe_number": null, "onset_of_direct_absorption_at_1_per_μm_eV": 0.98, "onset_above_band_gap_eV": 0.11, "onset_of_direct_absorption_at_10_per_μm_eV": 1.43, "direct_absorption_at_589_nm_per_μm": 37, "efficiency_of_an_ideal_solar_cell_0.5_μm_thick_by_direct_absorption_percent": 26.3}, "ground_state": {"method": "r²SCAN+U", "program": "dft", "energy_above_hull_meV_per_atom": 20, "magnetic_order": "antiferromagnetic", "kind_of_order_is_decided_in_this_method": false}, "notes_on_the_results": {"notes": ["Every transition is moved up by 0.63 eV, which makes the least direct gap 0.95 eV, as in HSE06. The band gap in HSE06 is 0.86 eV, and without phonons nothing is absorbed between the two.", "The transition across r²SCAN+U's least direct gap is forbidden or nearly so: its Kane energy 2|p|²/m is under 0.01 eV. The first transition at that point whose mean Kane energy is 1 eV or more lies 2.13 eV higher.", "Some polarisation reaches 1 per μm at 0.96 eV, and at 1.10 eV all of them do, a spread of 0.14 eV. The first polarisation lies along b and the last at 32° from c, 90° apart.", "Up to 8 eV, the mean ε₂, smoothed by 0.1 eV, has peaks of 11 at 1.7 eV, 8.1 at 3.4 eV and 2.5 at 6.5 eV.", "Light of 589 nm lies above the direct gap, so the index there is the real part of a complex one, which we haven't tested and which can change fast with the wavelength. The mean index doesn't rise from 656 nm to 486, where it is 3.23 and 2.12, so it has no Abbe number.", "Sunlight (AM1.5G) offers 52.1 mA/cm² above the band gap of 0.86 eV, of which a film 500 nm thick on a mirror, with no reflection at its front, absorbs 49.5 by direct transitions. With only the radiative loss of a perfect absorber with that gap, a film's efficiency would be 26.3%. That is as uncertain as the absorption near the edge.", "The shift exceeds the gap that it corrects, so the strength of the absorption near the edge is uncertain. Where that absorption is strong, the index is uncertain too, even at long wavelengths. In a magnet one shift for all transitions is crude, and those within an ion's own shell, which colour many such crystals, are missing.", "HSE06 can hold up moments and open a false gap in a compound of a 4d or 5d metal that is really a metal, as many ruthenates and molybdates are.", "The remaining notes are on the crystal's structure and ground state.", "The crystal's relaxation began in space group P-3m1 with 15 atoms in the primitive cell, and didn't keep that symmetry.", "The crystal has moments on Rh, which has no U, and in our tests on such compounds so narrow a gap in r²SCAN+U was typically a seventh of HSE06's.", "The ground state leaves out spin–orbit coupling, which is strong on Rh, and can change or remove the moments, and with them the order and any gap."]}, "run_times": {"this_property": ["HSE06 single point with band energies, 3 runs (30 atoms, 30 k-points, spin-polarised): from 2.4 min (bands at 5 k-points) to 2.6 min (bands at 7 k-points) on 16 vCPUs (AMD EPYC), summing to 7.5 min.", "PBEsol+U single point, 4 runs (30 atoms, 9 k-points, spin-polarised): 13 to 20 s each on 4 vCPUs, summing to 69 s.", "PBEsol+U search for the lowest filling of the orbitals (30 atoms, 9 k-points, spin-polarised, light settings): 3.5 min on 4 vCPUs (Intel Xeon).", "r²SCAN+U single point with independent-particle optics (30 atoms, 120 k-points, 60-point k-mesh for the optics, 277 bands, k·p interpolation between the k-points, spin-polarised): 2.9 min on 16 vCPUs (AMD EPYC).", "r²SCAN+U single point with independent-particle optics (30 atoms, 120 k-points, 1 k-point for the optics, 94 empty bands, spin-polarised): 2.5 min on 16 vCPUs (AMD EPYC).", "Together these used 3.8 vCPU-hours."]}}